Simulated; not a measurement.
{"formula": "CaTi2O5", "space_group": "Cmcm", "property": "Bader charges", "method": {"name": "r²SCAN, with Bader's analysis of the density", "program": "our DFT code", "known_error": "In our tests on over 100 crystals, our DFT code's and VASP's mean charges of an element differed by 0.01 e in the median, and by about 0.3 e at most, in perchlorates, where our DFT code's match a calculation with all the electrons."}, "notes": ["Sites are numbered by element in the order of the structure's list, and are given only where an element's atoms differ by 0.05 e or more.", "A Bader charge is not an oxidation state: in a salt it's usually smaller, and in an alloy it also counts how the atoms share the space.", "Our own script averages the atoms' charges, and gives any maximum of the density on a bond between two like atoms of a non-metal or metalloid to those atoms.", "The remaining notes are on the crystal's structure and ground state.", "In a wide-gap oxide of Ti, V, Nb, Ta, Mo or W, the gap in r²SCAN is typically 0 to 15% below the measured edge of absorption, by our tests."], "structure": {"cell": {"a": 3.769, "b": 11.017, "c": 11.428}, "sites": [["Ca", "4c", 0, 0.095, 0.25], ["Ti", "8f", 0, 0.2065, 0.5973], ["O", "4c", 0, 0.7126, 0.25], ["O", "8f", 0, 0.0567, 0.6201], ["O", "8f", 0, 0.2378, 0.0758]], "relaxed_in": "r²SCAN", "starting_structure": "a calculated one from the Materials Project"}, "values": {"mean_charges_e": {"Ca": 1.62, "Ti": 2.24, "O": -1.22}, "charges_of_unlike_sites_e": {"O1": -1.34, "O2": -1.08, "O3": -1.31}, "mean_basin_volumes_Å3": {"Ca": 12.7, "Ti": 8.0, "O": 17.6}}, "ground_state": {"method": "r²SCAN", "program": "our DFT code", "energy_above_hull_meV_per_atom": 108, "magnetic_order": "none"}, "notes_on_the_results": {"notes": ["The remaining notes are on the crystal's structure and ground state.", "The crystal lies 108 meV per atom above another structure of this formula, one built by analogy with a form of CaGe₂O₅, in space group Pbam."]}, "run_times": {"this_property": ["Our DFT code, r²SCAN single point with Bader charges (16 atoms, 180 k-points): 31 s on 4 vCPUs (AMD EPYC)."]}}